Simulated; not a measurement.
{"formula": "C8H13ClN4O3", "space_group": "C2", "property": "spin–orbit splittings at the band edges", "method": {"name": "r²SCAN with spin–orbit coupling", "program": "dft", "known_error": "In our tests on 11 semiconductors with no atom heavier than tellurium, r²SCAN's split-off energies were typically 5% under the measured ones (in Carrier and Wei, arXiv:cond-mat/0403409), while its gaps are usually too narrow, and its spin splittings have had only one test against measurement (Sakano et al., arXiv:1205.3005)."}, "notes": ["The bands, and so the gap, were made self-consistent with spin–orbit coupling, with no atom moved.", "Coordinates of k are in the reciprocal axes of the conventional cell.", "The remaining notes are on the crystal's structure and ground state.", "In a crystal of molecules, the gap in r²SCAN+rVV10 was typically 35 to 45% narrower than by G₀W₀ in our tests."], "structure": {"cell": {"a": 16.655, "b": 6.795, "c": 9.593, "beta": 107.99}, "sites": [["C", "4c", 0.0186, 0, 0.2095], ["C", "4c", 0.097, 0.9935, 0.3434], ["C", "4c", 0.1038, 0.4737, 0.2336], ["C", "4c", 0.124, 0.5139, 0.4698], ["C", "4c", 0.1299, 0.0885, 0.8434], ["C", "4c", 0.1881, 0.4552, 0.3045], ["C", "4c", 0.1998, 0.1249, 0.7739], ["C", "4c", 0.2416, 0.9285, 0.7574], ["H", "4c", 0.0087, 0.8559, 0.1555], ["H", "4c", 0.0014, 0.5309, 0.3113], ["H", "4c", 0.0302, 0.1032, 0.1303], ["H", "4c", 0.0459, 0.0609, 0.638], ["H", "4c", 0.0692, 0.466, 0.1186], ["H", "4c", 0.1133, 0.5372, 0.5742], ["H", "4c", 0.1738, 0.1916, 0.6661], ["H", "4c", 0.1927, 0.8343, 0.6874], ["H", "4c", 0.197, 0.8185, 0.1869], ["H", "4c", 0.2031, 0.7028, 0.0339], ["H", "4c", 0.2298, 0.3851, 0.8876], ["H", "4c", 0.2337, 0.3551, 0.1367], ["H", "4c", 0.2571, 0.4666, 0.5395], ["O", "4c", 0.0916, 0.0463, 0.4642], ["O", "4c", 0.1463, 0.0838, 0.9778], ["O", "4c", 0.1648, 0.9334, 0.3219], ["N", "4c", 0.0538, 0.0568, 0.7475], ["N", "4c", 0.0657, 0.5102, 0.3387], ["N", "4c", 0.1989, 0.4811, 0.4516], ["N", "4c", 0.238, 0.764, 0.1328], ["Cl", "4c", 0.1172, 0.5687, 0.8412]], "relaxed_in": "r²SCAN+rVV10", "starting_structure": "a measured one from the Crystallography Open Database"}, "values": {"r²SCAN_gap_without_the_coupling_eV": 4.69, "r²SCAN_gap_with_the_coupling_eV": 4.69, "valence_top_at": "zone-boundary point k = (1, 0, 0)", "conduction_bottom_at": "zone-boundary point k = (1, 0, 0)", "valence_spin_splitting_meV": 0, "valence_spin_splitting_coefficient_α_eV_Å": "under 0.05", "conduction_spin_splitting_meV": 0, "conduction_spin_splitting_coefficient_α_eV_Å": "under 0.05"}, "ground_state": {"method": "r²SCAN+rVV10", "program": "dft", "energy_above_hull_meV_per_atom": 147, "magnetic_order": "none"}, "notes_on_the_results": {"notes": ["Without the coupling, neither edge is a threefold level that lies clear of the other bands, so no split-off energy is given.", "Spins at the valence edge: the band's two branches lie within 1 meV of each other. Near the zone-boundary point k = (1, 0, 0) they have no splitting that is linear in k, or one with a coefficient under 0.05 eV Å.", "Spins at the conduction edge: the band's two branches lie within 1 meV of each other. Near the zone-boundary point k = (1, 0, 0) they have no splitting that is linear in k, or one with a coefficient under 0.05 eV Å."]}, "run_times": {"this_property": ["r²SCAN single point, 2 runs (58 atoms): 15 s (30 k-points) and 24 s (100 k-points) on 16 vCPUs (AMD EPYC).", "r²SCAN single point with band energies, 2 runs (58 atoms, 30 k-points): 19 s (bands at 24 k-points) and 38 s (bands at 66 k-points) on 16 vCPUs (AMD EPYC).", "r²SCAN+SOC single point with band energies (58 atoms, 30 k-points, with a search for the band edges over many further k-points): 1.8 min on 16 vCPUs (AMD EPYC).", "Together these used 54 vCPU-minutes."]}}